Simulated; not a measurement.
{"formula": "TcCl2F5", "space_group": "P-1", "property": "band gap", "method": {"name": "HSE06, without phonons or spin–orbit coupling", "program": "dft", "known_error": "In our one test on a magnet of a 4d or 5d metal HSE06's gap was about 2 eV wider than the measured one, and in 44 magnetic insulators of 3d metals it missed by 0.7 eV on average."}, "notes": ["Whether the gap is direct is judged in the zone of the magnetic cell, which is twice as large as the crystal's primitive cell and folds its bands.", "The remaining notes are on the crystal's structure and ground state.", "r²SCAN+rVV10 can choose the wrong magnetic order, or give one to a crystal that really has none."], "caution": "The crystal's structure or ground state is in some doubt; see the notes after the results.", "values": {"band_gap_eV": 1.0, "gap_type": "direct", "least_direct_gap_eV": 1.0}, "structure": {"cell": {"a": 3.952, "b": 6.223, "c": 6.892, "alpha": 81.24, "beta": 71.49, "gamma": 69.01}, "sites": [["Tc", "1a", 0, 0, 0], ["Cl", "2i", 0.3382, 0.4644, 0.6347], ["F", "1d", 0.5, 0, 0], ["F", "2i", 0.1482, 0.6833, 0.0351], ["F", "2i", 0.1679, 0.9742, 0.7209]], "relaxed_in": "r²SCAN+rVV10", "starting_structure": "a calculated one from the Alexandria database"}, "ground_state": {"method": "r²SCAN+rVV10", "program": "dft", "energy_above_hull_meV_per_atom": 31, "band_gap_eV": 0.43, "magnetic_order": "antiferromagnetic"}, "notes_on_the_results": {"notes": ["The remaining notes are on the crystal's structure and ground state.", "Started from a learned potential's guess instead, DFT relaxes the crystal into another form, with space group P-1 and 18.49 Å³ per atom, which is 5 meV per atom lower."]}, "run_times": {"this_property": ["HSE06 single point with band energies, 2 runs (16 atoms, 36 k-points, bands at 7 k-points, spin-polarised): 49 to 52 s each on 16 vCPUs (Intel Xeon).", "PBEsol+U single point, 6 runs (16 atoms, 12 k-points, spin-polarised): 6 to 13 s each on 4 vCPUs (Intel Xeon), summing to 55 s.", "PBEsol+U search for the lowest filling of the orbitals (16 atoms, 12 k-points, spin-polarised, light settings): 36 s on 4 vCPUs (Intel Xeon).", "Together these used 33 vCPU-minutes."]}}